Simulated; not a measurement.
{"formula": "Nd2O2Se", "space_group": "P-3m1", "property": "large polarons", "method": {"name": "r²SCAN, by Fröhlich's model and Feynman's solution of it, from the band masses, the Born charges and the vibrations at Γ", "program": "our DFT code", "known_error": "In our tests on six simple semiconductors and halides, the electrons' coupling lay within 20% of the value that follows from measurements in five (listed by Devreese, arXiv:cond-mat/0004497) and was half of it in CuCl (whose measured phonon we took from memory), and holes, edges of d or f bands and compounds of Pb, Bi or Po weren't tested; none of those tests used our PAW files with 4f in the core."}, "notes": ["Spin–orbit coupling is left out. Where an edge is made of the levels of Se, other than s levels, it can change that carrier's mass severalfold, and the other values change with the mass.", "With 4f held in the core, the band edges are those of the other electrons, and the real crystal may have a 4f level between them.", "Masses are in electron masses, at the polar phonons' energy from each band edge, and α is the Fröhlich coupling. The model leaves out short-range forces, which can trap a carrier whatever its α.", "The remaining notes are on the crystal's structure and ground state.", "Nd is calculated as trivalent, with its 4f electrons held in the core, so their moment and levels are left out. Its PAW file is pslibrary's, regenerated with an added f projector that was set by agreement with VASP.", "The gap in r²SCAN is usually too narrow, but the 4f levels that are left out, above all Pr's and Tb's, can really lie inside a wide gap, and make the real one narrower still."], "caution": "The crystal's structure or ground state is in some doubt; see the notes after the results.", "values": {"electron_frohlich_coupling": 1.59, "electron_polaron_binding_meV": 80, "electron_polaron_mass_m_e": 0.83, "hole_frohlich_coupling": 2.01, "hole_polaron_binding_meV": 102, "hole_polaron_mass_m_e": 1.4, "mean_longitudinal_polar_phonon_meV": 49}, "structure": {"cell": {"a": 4.005, "c": 7.042}, "sites": [["Nd", "2d", "1/3", "2/3", 0.2885], ["O", "2d", "1/3", "2/3", 0.6255], ["Se", "1a", 0, 0, 0]], "relaxed_in": "r²SCAN", "starting_structure": "a measured one from the Crystallography Open Database"}, "ground_state": {"method": "r²SCAN", "program": "our DFT code", "energy_above_hull_meV_per_atom": 0, "magnetic_order_without_4f_moments": "none"}, "notes_on_the_results": {"notes": ["ε∞ is 5.20 and ε₀ is 13.7, and 1/ε∞ − 1/ε₀, as a mean over directions, is 0.119. The longitudinal polar modes that screen most lie between 23 and 65 meV.", "Electrons, at K: the conductivity mass is 0.61, and α uses ⟨√m⟩² = 0.62. Summed over the polar modes, α is 1.59, and with a mean phonon of 49 meV the length √(ħ/2mω) is 11.2 Å. The polaron is bound by 80.0 meV, and its mass is 0.83.", "Holes, at A: the conductivity mass is 0.90, and α uses ⟨√m⟩² = 0.98, over 2 bands. Summed over the polar modes, α is 2.01, and with a mean phonon of 49 meV the length √(ħ/2mω) is 8.9 Å. The polaron is bound by 102 meV, and its mass is 1.4. With the band's anisotropy, the coupling is taken to add to the polaron's mass as α = 2.24 would in a round band. The bands' mixing, which is left out, would make the polaron heavier. By direction and band, the masses run from about 0.40 to 5.4 or more, so one mass stands for them only roughly.", "The remaining notes are on the crystal's structure and ground state.", "Learned potentials relaxed some other structures of this formula and put them higher, and DFT didn't calculate them, so one may still be lower."]}, "run_times": {"this_property": ["Our DFT code, r²SCAN DFPT Γ-point phonons, permittivity and Born charges with their ground state (5 atoms, 144 k-points, 144-point k-mesh for the field's response in a reduced basis, 600-point k-mesh for the sum of the electric susceptibility): 76 s on 4 vCPUs (AMD EPYC).", "Our DFT code, r²SCAN single point with band energies, 2 runs (5 atoms, 144 k-points): 10 s (bands at 70 k-points) and 10 s (bands at 56 k-points) on 4 vCPUs (Intel Xeon).", "Together these used 6.4 vCPU-minutes."]}}